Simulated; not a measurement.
{"material": "amorphous Si₆₂B₃₁Al₇ oxynitride with 62% N", "nominal_atomic_percent": {"Al": 2.94, "B": 13.02, "N": 35.97, "O": 22.04, "Si": 26.03}, "how_its_cells_were_made": "The learned potential PET-MAD-S 1.6 cooled 6 melts of about 100 atoms (starting temperature 3900 to 4300 K) at 110 to 120 K/ps, with its pressure corrected to DFT's, to 45% of their starting temperature, and then to 300 K in a few ps. VASP, in r²SCAN+rVV10 without spin, then relaxed each glass's atoms and volume at 0 K. Springs kept the hot anions from pairing. So fast a quench leaves more disorder than a real glass has, and the composition may really crystallise or unmix.", "caution": "Some of these results are doubtful; see the notes after them.", "cell": "Number 6 of 6. One cell's values scatter about the glass's.", "atoms_in_the_cell": {"Al": 3, "B": 13, "N": 36, "O": 22, "Si": 26}, "structure": {"method": "A learned potential's quench, last relaxed in r²SCAN+rVV10 by our DFT code.", "cubic_cell_side_angstrom": 10.411, "positions_angstrom": {"Al": [[4.9, 2.59, 0.29], [7.67, 3.62, 9.24], [4.36, 9.27, 1.82]], "B": [[10.18, 1.29, 0.74], [8.37, 10.0, 0.77], [8.25, 7.89, 5.76], [8.99, 2.96, 2.09], [8.62, 9.9, 4.36], [0.42, 0.77, 4.53], [4.22, 7.11, 3.48], [7.76, 1.9, 0.35], [2.23, 3.58, 4.09], [0.85, 6.57, 1.03], [2.33, 3.04, 9.17], [7.72, 1.07, 2.44], [5.76, 4.95, 4.18]], "N": [[7.41, 0.66, 1.08], [1.16, 7.75, 1.89], [7.5, 6.67, 6.09], [6.74, 3.26, 0.41], [7.72, 8.89, 4.85], [7.44, 3.96, 7.39], [3.45, 6.35, 9.67], [2.16, 1.77, 8.48], [4.88, 7.39, 7.29], [9.83, 10.21, 0.69], [5.01, 1.33, 9.4], [4.25, 7.44, 2.08], [1.49, 5.22, 1.1], [0.69, 1.83, 5.51], [1.52, 4.24, 8.97], [5.09, 2.36, 2.14], [5.3, 7.57, 4.4], [5.48, 10.01, 3.12], [9.14, 2.32, 0.77], [6.23, 4.82, 2.99], [9.22, 4.37, 5.33], [9.88, 10.18, 4.92], [3.33, 3.68, 4.95], [10.16, 2.72, 7.6], [5.19, 5.26, 5.41], [3.64, 9.91, 7.9], [9.8, 5.65, 7.63], [2.19, 2.99, 2.81], [2.99, 6.47, 4.06], [6.42, 9.41, 8.6], [0.0, 7.1, 10.34], [9.95, 3.9, 2.57], [0.92, 10.07, 7.23], [3.36, 3.45, 10.15], [7.81, 2.5, 2.82], [1.04, 1.92, 0.98]], "O": [[8.35, 1.95, 5.68], [9.18, 4.64, 9.68], [1.26, 4.45, 4.51], [1.06, 0.57, 3.35], [4.13, 2.1, 6.97], [8.26, 0.14, 3.23], [6.56, 1.25, 7.25], [0.0, 6.42, 3.78], [4.25, 8.94, 0.12], [3.31, 0.42, 2.08], [2.14, 7.75, 7.81], [2.99, 5.56, 6.9], [7.76, 1.67, 9.3], [1.34, 8.36, 4.89], [1.58, 9.33, 9.85], [5.47, 9.65, 5.95], [9.5, 8.04, 6.33], [5.93, 2.71, 5.24], [8.05, 7.17, 8.92], [3.89, 1.23, 4.47], [7.87, 8.76, 0.48], [5.95, 7.06, 10.25]], "Si": [[7.04, 2.54, 6.42], [6.46, 0.74, 8.77], [4.42, 7.33, 0.37], [6.0, 9.11, 4.47], [3.41, 6.73, 7.94], [6.47, 3.37, 2.19], [9.7, 2.79, 5.92], [5.77, 6.77, 5.88], [8.41, 5.26, 6.61], [0.26, 9.08, 5.91], [10.39, 4.21, 8.37], [3.78, 1.17, 8.25], [6.99, 8.16, 9.67], [3.43, 5.32, 5.34], [1.02, 3.63, 1.7], [10.17, 4.84, 4.02], [1.97, 1.4, 2.3], [5.1, 9.1, 7.43], [0.94, 1.43, 7.26], [4.33, 2.45, 5.45], [9.39, 6.34, 9.19], [4.64, 1.05, 3.05], [2.08, 9.3, 8.29], [1.42, 7.28, 3.64], [2.56, 4.97, 10.16], [0.48, 8.76, 0.52]]}}, "density": {"method": "The volume that VASP's r²SCAN+rVV10 gave after the learned potential's quench.", "known_error": "It was 4% from the measured density (root mean square) in 45 oxide glasses and dense films.", "g_per_cm3": 2.66}, "thermal_conductivity": {"method": "Calculated by the harmonic theory of Allen and Feldman, in r²SCAN+rVV10 without spin, by our plane-wave PAW DFT code. That relaxed the cell's atoms again at its volume, to 0.003 eV/Å, and found its force constants by perturbation theory, at 500 eV and Γ. They were interpolated to 4×4×4 wavevectors, with the long-ranged forces of the Born charges. A mode's diffusivity sums its couplings to the others by the heat flux, and we gave that sum's delta function a Gaussian's standard deviation of 1.9 meV, which is four spacings of the lower half of the modes. The modes have Bose–Einstein statistics, and the structure is frozen at every temperature. Anharmonicity, the long free paths of sound waves, any electrons' heat and a film's interfaces are left out.", "known_error": "It usually reads low, and it failed its check on films. For about 55 bulk oxide glasses at room temperature, it gave a median 0.8 of the measured value, and 0.65 to 1.1 for eight in ten. About a quarter of those were measured as diffusivities, which we multiplied by our own heat capacities. For 19 oxide and nitride films the median was 0.8 too, but that range was 0.5 to 1.6, and it predicted the changes between one laboratory's films no better than assuming none. In–Zn and In–Ga–Zn oxides read 0.45 to 0.75, and no oxide of Hf or Zr could be checked. Other temperatures are nearly unchecked, and the cold values can be much lower still, as Si₃N₄'s was at 100 K.", "cautions": ["Some of these results are doubtful; see the notes after them."], "at_300_k_w_per_m_k": 1.09, "along_x_y_and_z_at_300_k_w_per_m_k": [1.11, 1.17, 0.993], "by_temperature_w_per_m_k": {"100 K": 0.418, "150 K": 0.656, "200 K": 0.842, "250 K": 0.983, "300 K": 1.09, "400 K": 1.24, "500 K": 1.34, "600 K": 1.4}, "notes_on_the_results": {"cautions": ["In this cell, halving or doubling the Gaussian changes the value at 100 K by 13%."]}}, "dielectric_response": {"method": "Perturbation theory in r²SCAN+rVV10 by our DFT code, on a shifted 2×2×2 mesh, with the ions' part from the harmonic modes at Γ. One soft mode can dominate that part in a cell.", "known_error": "These weren't themselves checked against measurements. In 356 oxide cells both constants were a median 2% above those of a method in VASP, whose static constant erred by about 25% against measured oxides. That one was 1.6 to 1.8 times too high for five of nine films with much La or Zr, and only 0.4 to 0.6 of the four highest measured constants, those of Nb₂O₅, SrTa₂O₆, LaLuO₃ and a bismuth borate.", "electronic_dielectric_constant": 3.31, "static_dielectric_constant": 6.1, "mean_born_charges_e": {"Al": 2.67, "B": 2.03, "N": -2.17, "O": -1.87, "Si": 3.27}}, "notes_on_the_results": {"caution": ["In this cell, as last relaxed in r²SCAN+rVV10 by our DFT code, boron has only two neighbours within 2 Å at 1 of 13 sites. The learned potential's fast quench often leaves such atoms, which a real glass needn't have. In r²SCAN+rVV10, cells with them typically have a harmonic mode at 1,800 to 2,100 cm⁻¹, which cells without them lack."]}, "run_times": ["r²SCAN+rVV10 relaxation, perturbation theory with a field and Allen–Feldman sums in our DFT code (100 atoms): 368 s on 16 vCPUs (AMD EPYC)."]}